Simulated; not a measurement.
{"formula": "Ca2Pd4GeSi3", "space_group": "P-4m2", "property": "orbital make-up of the electronic states", "method": {"name": "r²SCAN, with Löwdin's projections of the states", "program": "our DFT code", "known_error": "In our tests on 61 crystals, our DFT code and VASP agreed within 0.05 eV on a centre and 1 point on a share nine times in ten, but another choice of orbitals often changes a share by 10 to 60% of itself, and typically moves a centre by 0.1 eV, or by 0.3 for an early metal's d and 0.7 for a metal's p."}, "notes": ["Our DFT code projects the states on free atoms' orbitals, made orthogonal by Löwdin's method, and our own script averages over energy, so counts and shares are approximate.", "A shell's centre is the mean energy of the middle 80% of its filled states, over all its element's atoms, and its marks are the means around their 10% and 90% points. Its count includes its share of the bonds, so a formally empty shell has one too.", "Energies are from the Fermi level, and states are counted down to −12 eV, or −17 for Ge 4s, Ge 4p and Si 3p. A shell may have gaps between its marks, so its centre is a mean and needn't be a level. Weight in a distant band can pull a mark far out, and the centre too.", "Densities of states are of both spins, and are converged to about 5%, except beside narrow peaks and in dips. Those at the Fermi level are averaged over about 0.1 eV, so beside a steep edge they take in its tail.", "The rest of the states lies in shells that aren't named, such as most elements' outer s, or in no orbital, as between the atoms. Most metals' empty p shells aren't projected on, so their neighbours' counts and shares take in part of that weight.", "The empty d shell of Ca is projected on for the shares, and not for the counts.", "The d shell of Ca is wide enough to take in part of the neighbours' states, so its weight at the Fermi level can be too high."], "values": {"filled_shells": {"Pd 4d": {"electrons_per_atom": 9.3, "centre_eV": -4.02, "lower_mark_eV": -5.7, "upper_mark_eV": -2.3}, "Ge 4s": {"electrons_per_atom": 1.5, "centre_eV": -8.89, "lower_mark_eV": -11.1, "upper_mark_eV": -2.2}, "Ge 4p": {"electrons_per_atom": 3.0, "centre_eV": -3.48, "lower_mark_eV": -7.2, "upper_mark_eV": -0.6}, "Si 3p": {"electrons_per_atom": 3.0, "centre_eV": -3.35, "lower_mark_eV": -5.9, "upper_mark_eV": -0.5}}, "states_at_the_fermi_level_per_eV_per_atom": 0.43, "mean_states_per_eV_per_atom_in_ranges_from_the_fermi_level": {"−1.5 to 0 eV": 0.44, "−0.3 to 0 eV": 0.47, "0 to 0.3 eV": 0.41, "0 to 1.5 eV": 0.37}, "shares_at_the_fermi_level_percent": {"Si 3p": 36, "Pd 4d": 25, "Ca 3d": 17, "Ge 4p": 9, "Ge 4s": 2, "the rest": 12}, "states_at_the_fermi_level_per_eV_per_atom_of_its_element": {"Ca 3d": 0.36, "Pd 4d": 0.27, "Ge 4s": 0.075, "Ge 4p": 0.37, "Si 3p": 0.52}}, "structure": {"cell": {"a": 4.195, "c": 10.101}, "sites": [["Ca", "2g", 0, 0.5, 0.2519], ["Pd", "1a", 0, 0, 0], ["Pd", "1b", 0.5, 0.5, 0], ["Pd", "2g", 0, 0.5, 0.6355], ["Ge", "1c", 0.5, 0.5, 0.5], ["Si", "1d", 0, 0, 0.5], ["Si", "2g", 0, 0.5, 0.8748]], "relaxed_in": "r²SCAN", "starting_structure": "a calculated one from the Alexandria database"}, "ground_state": {"method": "r²SCAN", "program": "our DFT code", "energy_above_hull_meV_per_atom": 51, "magnetic_order": "none"}, "notes_on_the_results": {"notes": ["Within 1.5 eV of the Fermi level the density of states, per eV and atom and averaged over about 0.1 eV, is highest (0.60) at −0.55 eV. Within 1.5 eV of the Fermi level it is lowest (0.26) at the upper end of that range."]}, "run_times": {"this_property": ["Our DFT code, r²SCAN single point with density of states, 2 runs (10 atoms, 324 k-points, 1,792-point k-mesh for the density of states): 25 to 29 s each on 16 vCPUs (AMD EPYC).", "Of these, the runs added for the analysis of the shells (methods run: r²SCAN) used 6.7 vCPU-minutes.", "Of these, the runs added for the analysis of the Fermi level (methods run: r²SCAN) used 7.7 vCPU-minutes.", "A calculation may also rest on runs that weren't added for it."]}}